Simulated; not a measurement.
{"material": "bilayer LaI₂", "family": "bilayers of layered halides, oxides and other crystals", "design": {"layer": "LaI2"}, "joint": "bilayer LaI₂", "method": "Two layers in vacuum, at 0 K, with their atoms and lattice relaxed in r²SCAN+rVV10 (PAW, 500 eV, and 700 eV for the lattice). They are also pressed up to 1.2 Å closer and relaxed again, and the lower minimum is kept. Stiffnesses are those between the layers' centres of mass, with each plane of atoms free to move as a whole, and that for shear is the mean of two directions. The parted layers keep the joint's lattice. Where a crystal has two unlike gaps that alternate, only one is calculated. Band gaps are found on a k-mesh, where any spin–orbit shift is r²SCAN's, and any shift to HSE06 is interpolated from a mesh that may be coarser. Energies and forces have no spin–orbit coupling or dipole correction. No other stacking, magnetic order or charge-density wave is sought.", "check_against_measurements": {"summary": "The gap was compared with those of 43 bulk crystals (Crystallography Open Database), 36 of them with halogens outermost. On the 40 that gave a value it was 0.02 Å too wide on average, and 0.11 Å off in a change between two of them, against 1.0 Å for predicting none. Only three had gaps under 2 Å, which came out about 0.16 Å too narrow, and without them the error is 0.09 Å against 0.46. All but one had at most 8 atoms in a layer's cell, as only half of the list does. The comparison leaves out hydroxides, which are unchecked, and five layers with pnictogens outermost that had been compared earlier, one of which was 1.1 Å wider than its bulk crystal. The stiffnesses were compared with 13 crystals' each, nearly all from a bulk crystal's elastic constants or vibrations, which needn't be a bilayer's. A change in the shear stiffness was off by a factor of 2.3, against 2.7 for predicting none, and one in the normal stiffness by a factor of 2.6, which is no better than predicting none. Without that same pnictogen the factors are 1.5 and 1.9. The work of separation is unchecked.", "properties": {"gap between the layers": {"bar": "met", "least_change_taken_as_resolved": "0.35 Å"}}, "failed": {"normal stiffness": "an error in a change of 0.96 in the logarithm, against a bar of 0.25 and 0.88 for predicting no change"}}, "caution": "Some of these results are doubtful; see the notes after them.", "start": "The layers began as they lie in a measured crystal, of space group 139 (the Crystallography Open Database's entry 1529708; Journal of Physics C 20, 4115, 1987). Their gap began at 3.21 Å. Once relaxed, they were pressed 1.2 Å closer and relaxed again, which led to the same energy, within 0.002 J/m².", "spins": "The calculation has no spin polarisation, since parallel spins didn't lower the energy of one layer, as it began, by over 5 meV a cell.", "k_mesh": [14, 14], "values": {"normal_stiffness_GPa_per_nm": 38.7, "breathing_mode_per_cm": 22.7, "breathing_mode_share_of_rigid_motion": 1.0, "shear_stiffness_GPa_per_nm": 14.8, "shear_modes_per_cm": [14.0, 14.0], "gap_between_outermost_nuclei_angstrom": 3.231, "nearest_atoms": "I–I", "nearest_distance_angstrom": 4.26, "work_of_separation_J_per_m2": 0.26, "rigid_pull_angstrom_and_J_per_m2": [[-0.3615, 0.0372], [-0.1815, 0.0081], [-0.0015, 0.0], [0.1785, 0.0058], [0.3585, 0.0201], [0.5385, 0.039], [0.7185, 0.0598], [0.8985, 0.0806], [1.0785, 0.1005]], "one_layer_as_it_lies_in_the_joint": {"method": "r²SCAN+rVV10 without spin–orbit coupling", "band_gap_eV": 0}, "bilayer": {"method": "r²SCAN+rVV10 without spin–orbit coupling", "band_gap_eV": 0}}, "structure_before_relaxing": {"lattice_angstrom": [[3.922, 0.0, 0.0], [0.0, 3.922, 0.0], [0.0, 0.0, 25.92]], "symbols": ["La", "I", "I", "La", "I", "I"], "positions_angstrom": [[0.0, 0.0, 9.467], [1.961, 1.961, 7.582], [1.961, 1.961, 11.353], [1.961, 1.961, 16.452], [0.0, 0.0, 14.567], [0.0, 0.0, 18.338]], "layer": [0, 0, 0, 1, 1, 1]}, "structure": {"lattice_angstrom": [[3.9322, 0.0, 0.0], [0.0, 3.9322, 0.0], [0.0, 0.0, 25.92]], "symbols": ["La", "I", "I", "La", "I", "I"], "positions_angstrom": [[0.0, 0.0, 9.452], [1.966, 1.966, 7.548], [1.966, 1.966, 11.345], [1.966, 1.966, 16.47], [0.0, 0.0, 14.576], [0.0, 0.0, 18.373]], "layer": [0, 0, 0, 1, 1, 1]}, "notes_on_the_results": {"warnings": ["The lack of a band gap may be false. Many crystals with a partly filled d shell owe theirs to opposed spins, ordered orbitals or a distortion, and none of those was sought."]}, "run_times": ["r²SCAN+rVV10 single points (3 atoms): 5 s on 4 vCPUs (AMD EPYC).", "r²SCAN+rVV10 single points (3 atoms): 5 s on 16 vCPUs (AMD EPYC).", "r²SCAN+rVV10 relaxation of the lattice in the DFT code, 2 runs (6 atoms): 57 to 113 s each on 4 vCPUs (AMD EPYC).", "r²SCAN+rVV10 relaxation, 3 runs (3 to 6 atoms): 11 to 17 s each on 4 vCPUs (AMD EPYC).", "r²SCAN+rVV10 single points, 6 runs (6 atoms): 45 to 173 s each on 4 vCPUs (AMD EPYC).", "r²SCAN+rVV10 band edges, 2 runs (3 to 6 atoms): 5 to 7 s each on 16 vCPUs (AMD EPYC)."]}